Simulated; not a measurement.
{"material": "monolayer PtTe₂ on Ti(10-11)", "family": "contacts to monolayer semiconductors", "design": {"channel": "1T-PtTe2", "contact": "Ti", "face": "(10-11)"}, "system": "monolayer PtTe₂ on Ti(10-11)", "channel": "PtTe₂", "contact": "Ti", "contact_structure": "hcp", "contact_face": "(10-11)", "method": "One unstrained sheet on a slab of the contact, relaxed in r²SCAN+rVV10 by our DFT code, with 0.1 eV of Gaussian smearing, from a structure that the learned potential PET-MAD had chosen and relaxed. The free sheet's HSE06 band edges, with spin–orbit shifts from r²SCAN in VASP, are placed by the electrostatic potential at the sheet's innermost atoms. The values are the cells' weighted mean.", "check_against_measurements": {"summary": "Against published spectra of 18 monolayers on clean conductors (such as those of Bruix et al.), hole barriers were 0.20 eV off (root mean square, and 0.64 at worst), and the change from one channel to another 0.13 eV off, while three monolayer transistors' electron barriers (Xing et al. and Liu et al.) were 0.16 to 0.63 eV under the calculated ones. The change from one contact to another is much less sure: in those spectra it was 0.23 eV off, no better than predicting no change (0.20), and in devices, mostly of thicker flakes that were calculated as one sheet, it was 0.34 eV off against 0.42, a gain that rests on one laboratory's series, with only 5 of 14 large calculated changes measured at half their size or more. One more measured contact gave no result, as its relaxation didn't settle. A later comparison, with one spectrum each of MoSSe, WSSe, PtTe₂, phosphorene, arsenene and PbI₂ (such as that of Sakano et al.), was worse: their hole barriers were 0.38 eV off (0.73 for phosphorene), and a change of channel 0.41 eV, against 0.73 for predicting none. Beyond those, only the dichalcogenides of Mo and W, PtSe₂, InSe and GaSe were compared. The other properties, the metallic compounds and most of the other contacts weren't.", "properties": {"electron barrier": {"bar": "missed, with an error of 0.23 eV in a change of contact in spectra, against 0.20 for predicting no change, though it met the bar in devices and, over all the spectra, for a change of channel", "least_change_taken_as_resolved": "0.45 eV"}, "hole barrier": {"bar": "missed, with an error of 0.23 eV in a change of contact in spectra, against 0.20 for predicting no change, though it met the bar in devices and, over all the spectra, for a change of channel", "least_change_taken_as_resolved": "0.45 eV"}}, "failed": {"a barrier's change between two contacts, against spectra": "an error in a change of 0.23 eV, against a bar of 0.40 and 0.20 for predicting no change, though it beat that against devices"}}, "limits": "This is an ideal, clean and static contact to an undoped sheet, unlike a metal that is evaporated straight onto one. The free sheet's edges are moved rigidly, which leaves out the contact's screening of the gap and the mixing of their states. Barriers read from transistors can be far lower. Only pure Fe, Co and Ni have spin, and no charge density wave is looked for, though a contact's free top layer can relax into one. The sheet can shift one thin slab's work function by up to about 0.3 eV.", "caution": "Some of these results are doubtful; see the notes after them.", "definitions": "The electron barrier is the sheet's conduction edge less the Fermi level, and the hole barrier the Fermi level less its valence edge. The spacing is between the two facing planes of atoms. The work of separation parts the two without letting either relax.", "free_sheet": {"structure": "1T", "lattice_A": [3.959, 3.959], "ionisation_energy_eV": 4.578, "electron_affinity_eV": 3.926}, "values": {"electron_barrier_eV": 1.142, "hole_barrier_eV": -0.491, "work_function_of_slab_underside_eV": 4.08, "vacuum_level_change_on_adding_sheet_eV": 0.565, "rigid_work_of_separation_J_per_m2": 2.723, "spacing_between_outer_planes_A": 2.028}, "cells": [{"contact_thickness": "8 planes", "contact_strains": [0.0221, -0.0174], "area_A2": 108.57, "weight": 0.5, "values": {"electron_barrier_eV": 1.15, "hole_barrier_eV": -0.499, "work_function_of_slab_underside_eV": 4.08, "vacuum_level_change_on_adding_sheet_eV": 0.569, "rigid_work_of_separation_J_per_m2": 2.719, "spacing_between_outer_planes_A": 2.04}, "largest_force_eV_per_A": 0.011, "structure_from_learned_potential": {"cell_A": [[0.0, 6.856, 0.0], [-15.834, 0.0, 0.0], [0.0, 0.0, 26.097]], "symbols": ["Te", "Pt", "Te", "Te", "Pt", "Te", "Te", "Pt", "Te", "Te", "Pt", "Te", "Te", "Pt", "Te", "Te", "Pt", "Te", "Te", "Pt", "Te", "Te", "Pt", "Te", "Ti", "Ti", "Ti", "Ti", "Ti", "Ti", "Ti", "Ti", "Ti", "Ti", "Ti", "Ti", "Ti", "Ti", "Ti", "Ti", "Ti", "Ti", "Ti", "Ti", "Ti", "Ti", "Ti", "Ti", "Ti", "Ti", "Ti", "Ti", "Ti", "Ti", "Ti", "Ti", "Ti", "Ti", "Ti", "Ti", "Ti", "Ti", "Ti", "Ti", "Ti", "Ti", "Ti", "Ti", "Ti", "Ti", "Ti", "Ti", "Ti", "Ti", "Ti", "Ti", "Ti", "Ti", "Ti", "Ti"], "positions_A": [[-17.357, 4.058, 18.864], [-17.303, 6.235, 17.191], [-15.498, 4.653, 15.729], [-19.08, 7.436, 18.898], [-19.333, 9.733, 17.479], [-17.609, 8.511, 15.698], [-13.209, 4.217, 19.097], [-13.162, 6.531, 17.905], [-11.41, 5.48, 15.991], [-15.493, 7.352, 18.852], [-15.229, 9.778, 17.822], [-13.349, 8.63, 16.352], [-9.363, 4.27, 18.966], [-9.305, 6.484, 17.406], [-7.266, 5.273, 16.007], [-11.018, 7.783, 19.028], [-11.3, 9.969, 17.462], [-9.292, 8.8, 15.979], [-5.382, 4.062, 19.089], [-5.389, 6.384, 17.709], [-3.667, 5.11, 15.961], [-7.436, 7.547, 19.075], [-7.406, 9.89, 17.642], [-5.613, 8.613, 16.19], [-13.563, 1.927, 13.725], [-6.702, 0.828, 13.843], [-11.233, 3.499, 14.145], [0.179, 0.143, 14.153], [-4.105, 2.854, 14.104], [-9.135, 5.76, 14.057], [-1.837, 5.029, 13.957], [-11.691, 6.653, 13.432], [-4.858, 5.561, 13.439], [-9.352, 1.684, 13.317], [-13.901, 4.706, 13.493], [-2.628, 0.671, 13.319], [-7.149, 3.677, 13.583], [-0.397, 2.773, 13.545], [-13.919, 0.074, 11.747], [-7.133, 5.951, 11.747], [-11.657, 2.033, 11.747], [-0.347, 4.972, 11.747], [-4.871, 1.054, 11.747], [-9.395, 3.992, 11.747], [-2.609, 3.013, 11.747], [-12.092, 4.821, 11.315], [-5.306, 3.841, 11.315], [-9.83, 6.78, 11.315], [-14.354, 2.862, 11.315], [-3.044, 5.8, 11.315], [-7.568, 1.882, 11.315], [-0.782, 0.903, 11.315], [-14.266, 5.046, 9.492], [-7.48, 4.066, 9.492], [-12.004, 0.148, 9.492], [-0.694, 3.087, 9.492], [-5.218, 6.025, 9.492], [-9.742, 2.107, 9.492], [-2.956, 1.128, 9.492], [-12.439, 2.936, 9.041], [-5.653, 1.956, 9.041], [-10.177, 4.895, 9.041], [-14.701, 0.977, 9.041], [-3.391, 3.915, 9.041], [-7.915, 6.854, 9.041], [-1.129, 5.874, 9.041], [-14.613, 3.161, 7.382], [-7.827, 2.182, 7.382], [-12.351, 5.12, 7.382], [-1.041, 1.202, 7.382], [-5.565, 4.14, 7.382], [-10.089, 0.222, 7.382], [-3.303, 6.1, 7.382], [-12.786, 1.051, 7.0], [-6.0, 0.072, 7.0], [-10.524, 3.01, 7.0], [-15.048, 5.949, 7.0], [-3.738, 2.031, 7.0], [-8.262, 4.969, 7.0], [-1.476, 3.99, 7.0]]}, "structure_after_dft": {"cell_A": [[0.0, 6.856, 0.0], [-15.834, 0.0, 0.0], [0.0, 0.0, 26.097]], "symbols": ["Te", "Pt", "Te", "Te", "Pt", "Te", "Te", "Pt", "Te", "Te", "Pt", "Te", "Te", "Pt", "Te", "Te", "Pt", "Te", "Te", "Pt", "Te", "Te", "Pt", "Te", "Ti", "Ti", "Ti", "Ti", "Ti", "Ti", "Ti", "Ti", "Ti", "Ti", "Ti", "Ti", "Ti", "Ti", "Ti", "Ti", "Ti", "Ti", "Ti", "Ti", "Ti", "Ti", "Ti", "Ti", "Ti", "Ti", "Ti", "Ti", "Ti", "Ti", "Ti", "Ti", "Ti", "Ti", "Ti", "Ti", "Ti", "Ti", "Ti", "Ti", "Ti", "Ti", "Ti", "Ti", "Ti", "Ti", "Ti", "Ti", "Ti", "Ti", "Ti", "Ti", "Ti", "Ti", "Ti", "Ti"], "positions_A": [[-17.407, 4.273, 18.818], [-17.368, 6.384, 17.096], [-15.508, 4.768, 15.735], [-19.146, 7.56, 18.783], [-19.376, 9.898, 17.463], [-17.664, 8.688, 15.669], [-13.234, 4.394, 19.221], [-13.255, 6.773, 18.21], [-11.363, 5.611, 15.992], [-15.68, 7.557, 18.816], [-15.23, 10.0, 17.956], [-13.417, 8.764, 16.495], [-9.374, 4.396, 18.988], [-9.389, 6.664, 17.581], [-7.422, 5.469, 16.026], [-11.129, 7.96, 19.098], [-11.369, 10.141, 17.57], [-9.394, 8.932, 16.077], [-5.416, 4.245, 18.992], [-5.454, 6.545, 17.601], [-3.72, 5.252, 15.896], [-7.442, 7.744, 19.041], [-7.461, 10.047, 17.613], [-5.688, 8.792, 16.094], [-13.588, 1.998, 13.796], [-6.744, 0.822, 13.807], [-11.28, 3.61, 14.097], [0.094, 0.238, 14.162], [-4.127, 2.938, 14.063], [-9.08, 5.764, 13.882], [-1.86, 5.083, 13.897], [-11.712, 6.692, 13.453], [-4.862, 5.6, 13.416], [-9.385, 1.72, 13.408], [-13.9, 4.754, 13.526], [-2.696, 0.689, 13.356], [-7.111, 3.697, 13.621], [-0.392, 2.836, 13.552], [-13.919, 0.074, 11.711], [-7.133, 5.951, 11.711], [-11.657, 2.033, 11.711], [-0.347, 4.972, 11.711], [-4.871, 1.054, 11.711], [-9.395, 3.992, 11.711], [-2.609, 3.013, 11.711], [-12.092, 4.821, 11.327], [-5.306, 3.841, 11.327], [-9.83, 6.78, 11.327], [-14.354, 2.862, 11.327], [-3.044, 5.8, 11.327], [-7.568, 1.882, 11.327], [-0.782, 0.903, 11.327], [-14.266, 5.046, 9.486], [-7.48, 4.066, 9.486], [-12.004, 0.148, 9.486], [-0.694, 3.087, 9.486], [-5.218, 6.025, 9.486], [-9.742, 2.107, 9.486], [-2.956, 1.128, 9.486], [-12.439, 2.936, 9.097], [-5.653, 1.956, 9.097], [-10.177, 4.895, 9.097], [-14.701, 0.977, 9.097], [-3.391, 3.915, 9.097], [-7.915, 6.854, 9.097], [-1.129, 5.874, 9.097], [-14.613, 3.161, 7.359], [-7.827, 2.182, 7.359], [-12.351, 5.12, 7.359], [-1.041, 1.202, 7.359], [-5.565, 4.14, 7.359], [-10.089, 0.222, 7.359], [-3.303, 6.1, 7.359], [-12.786, 1.051, 6.97], [-6.0, 0.072, 6.97], [-10.524, 3.01, 6.97], [-15.048, 5.949, 6.97], [-3.738, 2.031, 6.97], [-8.262, 4.969, 6.97], [-1.476, 3.99, 6.97]]}}, {"contact_thickness": "10 planes", "contact_strains": [0.0221, -0.0174], "area_A2": 108.57, "weight": 0.5, "values": {"electron_barrier_eV": 1.134, "hole_barrier_eV": -0.482, "work_function_of_slab_underside_eV": 4.08, "vacuum_level_change_on_adding_sheet_eV": 0.561, "rigid_work_of_separation_J_per_m2": 2.727, "spacing_between_outer_planes_A": 2.015}, "largest_force_eV_per_A": 0.023, "structure_from_learned_potential": {"cell_A": [[0.0, 6.856, 0.0], [-15.834, 0.0, 0.0], [0.0, 0.0, 28.315]], "symbols": ["Te", "Pt", "Te", "Te", "Pt", "Te", "Te", "Pt", "Te", "Te", "Pt", "Te", "Te", "Pt", "Te", "Te", "Pt", "Te", "Te", "Pt", "Te", "Te", "Pt", "Te", "Ti", "Ti", "Ti", "Ti", "Ti", "Ti", "Ti", "Ti", "Ti", "Ti", "Ti", "Ti", "Ti", "Ti", "Ti", "Ti", "Ti", "Ti", "Ti", "Ti", "Ti", "Ti", "Ti", "Ti", "Ti", "Ti", "Ti", "Ti", "Ti", "Ti", "Ti", "Ti", "Ti", "Ti", "Ti", "Ti", "Ti", "Ti", "Ti", "Ti", "Ti", "Ti", "Ti", "Ti", "Ti", "Ti", "Ti", "Ti", "Ti", "Ti", "Ti", "Ti", "Ti", "Ti", "Ti", "Ti", "Ti", "Ti", "Ti", "Ti", "Ti", "Ti", "Ti", "Ti", "Ti", "Ti", "Ti", "Ti", "Ti", "Ti"], "positions_A": [[-11.172, 0.886, 21.288], [-11.425, 3.082, 19.724], [-9.416, 1.948, 18.244], [-13.363, 4.173, 21.314], [-13.308, 6.487, 20.101], [-11.524, 5.453, 18.221], [-7.557, 0.741, 21.292], [-7.51, 3.073, 19.863], [-5.707, 1.85, 18.371], [-9.478, 4.269, 21.209], [-9.437, 6.484, 19.662], [-7.386, 5.318, 18.242], [-3.396, 0.641, 21.112], [-3.601, 2.941, 19.673], [-1.79, 1.725, 17.972], [-5.476, 4.139, 21.284], [-5.512, 6.453, 19.886], [-3.733, 5.196, 18.172], [0.264, 0.529, 21.136], [0.457, 2.913, 19.997], [2.379, 1.755, 18.551], [-1.641, 4.077, 21.109], [-1.568, 6.291, 19.487], [0.306, 4.789, 18.024], [-13.612, 1.95, 15.931], [-6.743, 0.75, 16.08], [-11.314, 3.453, 16.399], [0.139, 0.182, 16.293], [-4.104, 2.889, 16.343], [-9.211, 5.729, 16.254], [-1.843, 5.055, 16.215], [-11.731, 6.719, 15.69], [-4.854, 5.549, 15.631], [-9.365, 1.698, 15.568], [-13.938, 4.753, 15.767], [-2.652, 0.692, 15.588], [-7.134, 3.673, 15.831], [-0.426, 2.847, 15.82], [-13.919, 0.074, 13.967], [-7.133, 5.951, 13.967], [-11.657, 2.033, 13.967], [-0.347, 4.972, 13.967], [-4.871, 1.054, 13.967], [-9.395, 3.992, 13.967], [-2.609, 3.013, 13.967], [-12.092, 4.821, 13.554], [-5.306, 3.841, 13.554], [-9.83, 6.78, 13.554], [-14.354, 2.862, 13.554], [-3.044, 5.8, 13.554], [-7.568, 1.882, 13.554], [-0.782, 0.903, 13.554], [-14.266, 5.046, 11.735], [-7.48, 4.066, 11.735], [-12.004, 0.148, 11.735], [-0.694, 3.087, 11.735], [-5.218, 6.025, 11.735], [-9.742, 2.107, 11.735], [-2.956, 1.128, 11.735], [-12.439, 2.936, 11.307], [-5.653, 1.956, 11.307], [-10.177, 4.895, 11.307], [-14.701, 0.977, 11.307], [-3.391, 3.915, 11.307], [-7.915, 6.854, 11.307], [-1.129, 5.874, 11.307], [-14.613, 3.161, 9.495], [-7.827, 2.182, 9.495], [-12.351, 5.12, 9.495], [-1.041, 1.202, 9.495], [-5.565, 4.14, 9.495], [-10.089, 0.222, 9.495], [-3.303, 6.1, 9.495], [-12.786, 1.051, 9.048], [-6.0, 0.072, 9.048], [-10.524, 3.01, 9.048], [-15.048, 5.949, 9.048], [-3.738, 2.031, 9.048], [-8.262, 4.969, 9.048], [-1.476, 3.99, 9.048], [-14.96, 1.276, 7.387], [-8.174, 0.297, 7.387], [-12.698, 3.235, 7.387], [-1.388, 6.174, 7.387], [-5.912, 2.256, 7.387], [-10.436, 5.194, 7.387], [-3.65, 4.215, 7.387], [-13.133, 6.023, 7.0], [-6.347, 5.043, 7.0], [-10.871, 1.125, 7.0], [-15.395, 4.064, 7.0], [-4.085, 0.146, 7.0], [-8.609, 3.084, 7.0], [-1.823, 2.105, 7.0]]}, "structure_after_dft": {"cell_A": [[0.0, 6.856, 0.0], [-15.834, 0.0, 0.0], [0.0, 0.0, 28.315]], "symbols": ["Te", "Pt", "Te", "Te", "Pt", "Te", "Te", "Pt", "Te", "Te", "Pt", "Te", "Te", "Pt", "Te", "Te", "Pt", "Te", "Te", "Pt", "Te", "Te", "Pt", "Te", "Ti", "Ti", "Ti", "Ti", "Ti", "Ti", "Ti", "Ti", "Ti", "Ti", "Ti", "Ti", "Ti", "Ti", "Ti", "Ti", "Ti", "Ti", "Ti", "Ti", "Ti", "Ti", "Ti", "Ti", "Ti", "Ti", "Ti", "Ti", "Ti", "Ti", "Ti", "Ti", "Ti", "Ti", "Ti", "Ti", "Ti", "Ti", "Ti", "Ti", "Ti", "Ti", "Ti", "Ti", "Ti", "Ti", "Ti", "Ti", "Ti", "Ti", "Ti", "Ti", "Ti", "Ti", "Ti", "Ti", "Ti", "Ti", "Ti", "Ti", "Ti", "Ti", "Ti", "Ti", "Ti", "Ti", "Ti", "Ti", "Ti", "Ti"], "positions_A": [[-11.091, 1.008, 21.262], [-11.348, 3.182, 19.73], [-9.34, 1.942, 18.261], [-13.221, 4.293, 21.384], [-13.199, 6.649, 20.321], [-11.415, 5.536, 18.173], [-7.447, 0.718, 21.281], [-7.454, 3.038, 19.872], [-5.671, 1.763, 18.375], [-9.379, 4.284, 21.186], [-9.38, 6.537, 19.749], [-7.378, 5.297, 18.259], [-3.283, 0.587, 21.027], [-3.543, 2.914, 19.679], [-1.83, 1.724, 17.891], [-5.407, 4.08, 21.256], [-5.436, 6.394, 19.878], [-3.725, 5.14, 18.139], [0.22, 0.594, 20.991], [0.618, 3.048, 20.117], [2.439, 1.82, 18.653], [-1.566, 4.152, 21.011], [-1.523, 6.282, 19.312], [0.31, 4.663, 17.917], [-13.635, 1.958, 15.984], [-6.751, 0.865, 16.021], [-11.313, 3.429, 16.426], [0.076, 0.163, 16.378], [-4.192, 2.861, 16.293], [-9.1, 5.743, 16.151], [-1.922, 5.018, 16.1], [-11.692, 6.703, 15.645], [-4.858, 5.604, 15.646], [-9.363, 1.73, 15.588], [-13.855, 4.719, 15.755], [-2.692, 0.665, 15.549], [-7.108, 3.701, 15.816], [-0.419, 2.78, 15.766], [-13.919, 0.074, 13.943], [-7.133, 5.951, 13.943], [-11.657, 2.033, 13.943], [-0.347, 4.972, 13.943], [-4.871, 1.054, 13.943], [-9.395, 3.992, 13.943], [-2.609, 3.013, 13.943], [-12.092, 4.821, 13.527], [-5.306, 3.841, 13.527], [-9.83, 6.78, 13.527], [-14.354, 2.862, 13.527], [-3.044, 5.8, 13.527], [-7.568, 1.882, 13.527], [-0.782, 0.903, 13.527], [-14.266, 5.046, 11.715], [-7.48, 4.066, 11.715], [-12.004, 0.148, 11.715], [-0.694, 3.087, 11.715], [-5.218, 6.025, 11.715], [-9.742, 2.107, 11.715], [-2.956, 1.128, 11.715], [-12.439, 2.936, 11.316], [-5.653, 1.956, 11.316], [-10.177, 4.895, 11.316], [-14.701, 0.977, 11.316], [-3.391, 3.915, 11.316], [-7.915, 6.854, 11.316], [-1.129, 5.874, 11.316], [-14.613, 3.161, 9.491], [-7.827, 2.182, 9.491], [-12.351, 5.12, 9.491], [-1.041, 1.202, 9.491], [-5.565, 4.14, 9.491], [-10.089, 0.222, 9.491], [-3.303, 6.1, 9.491], [-12.786, 1.051, 9.093], [-6.0, 0.072, 9.093], [-10.524, 3.01, 9.093], [-15.048, 5.949, 9.093], [-3.738, 2.031, 9.093], [-8.262, 4.969, 9.093], [-1.476, 3.99, 9.093], [-14.96, 1.276, 7.357], [-8.174, 0.297, 7.357], [-12.698, 3.235, 7.357], [-1.388, 6.174, 7.357], [-5.912, 2.256, 7.357], [-10.436, 5.194, 7.357], [-3.65, 4.215, 7.357], [-13.133, 6.023, 6.967], [-6.347, 5.043, 6.967], [-10.871, 1.125, 6.967], [-15.395, 4.064, 6.967], [-4.085, 0.146, 6.967], [-8.609, 3.084, 6.967], [-1.823, 2.105, 6.967]]}}], "notes_on_the_results": {"notes": ["in the first cell, the atoms of the sheet's lowest plane lie from 1.71 to 2.54 Å over the contact's top plane, and the barriers are means over places that differ by up to 0.87 eV", "in the second cell, the contact's top atoms have rearranged, by up to 0.48 Å over the learned potential's relaxation and DFT's, while the slab's underside was held flat, so the barriers and the step in the vacuum level include any change that this makes in the contact", "in the second cell, the atoms of the sheet's lowest plane lie from 1.70 to 2.46 Å over the contact's top plane, and the barriers are means over places that differ by up to 0.76 eV", "in the slab's own method the sheet's valence edge lies at +0.16 eV from the Fermi level, so with 0.1 eV of smearing holes enter that band and hold the Fermi level there; the hole barrier uses HSE06's edge with its spin–orbit shift, which lies at +0.33 eV from that one", "a negative hole barrier means that there is none, and its size is overstated, by up to 0.33 eV, since in the slab's own method, which has no spin–orbit coupling, that band begins to fill so much later", "a bond in the sheet has changed by over 10%, so the barriers only say where the free sheet's edges would lie"]}, "run_times": ["starting structure from the learned potential PET-MAD, 2 runs (80 to 94 atoms): 70 to 149 s each on 16 vCPUs (AMD EPYC).", "r²SCAN+rVV10 relaxation in our DFT code, 2 runs (80 to 94 atoms): 3,449 to 3,664 s each on 16 vCPUs (Intel Xeon).", "r²SCAN+rVV10 single point in our DFT code, 2 runs (80 to 94 atoms): 154 to 211 s each on 60 vCPUs (AMD EPYC).", "r²SCAN+rVV10 single points on the whole and its two parts in our DFT code, 2 runs (80 to 94 atoms): 421 to 424 s each on 16 vCPUs (AMD EPYC)."]}